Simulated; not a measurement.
{"formula": "Au3SbS3", "space_group": "R3c", "property": "point defect", "of": {"defect": "Au vacancy"}, "method": {"name": "HSE06 supercell at one k-point, with the atoms held where r²SCAN left them after a search in PBEsol, and corrected for its size", "program": "VASP 6.6.1, with our DFT code for the band gap and the permittivities, and pydefect 0.10.1 for the correction"}, "notes": ["Charges from +3 to −3 were calculated, in a supercell of 56 atoms whose images lie 11.0 Å apart. There, at one mean-value k-point, away from Γ, VASP relaxed 26 defect structures with PBEsol, and then, with r²SCAN, the best at each charge that the defect held. A relaxation stops, often at its first step in the second functional, once it is predicted to gain under 4 meV more in the first or 8 meV in the second, and that gain is counted. One that runs out of steps may have up to 50 meV left. The size correction (after Kumagai and Oba) uses a static permittivity of 11.7 to 12.6 by axis.", "The remaining notes are on the crystal's structure and ground state.", "The gap in r²SCAN is typically 20 to 30% too narrow, by our tests."], "caution": "The crystal's structure or ground state is in some doubt; see the notes after the results.", "values": {"host_band_gap_eV": 2.01, "stable_charges": [0, -1], "transition_levels": [{"charges": "0/-1", "above_valence_band_eV": 0.3, "below_conduction_band_eV": 1.71}]}, "structure": {"cell": {"a": 10.952, "c": 9.267}, "sites": [["Au", "18b", 0.0628, 0.281, 0], ["Sb", "6a", 0, 0, 0.3147], ["S", "18b", 0.2102, 0.4445, 0.831]], "relaxed_in": "r²SCAN", "starting_structure": "a guess, made by putting other elements into another crystal's structure, and relaxing or resizing it with learned potentials"}, "ground_state": {"method": "r²SCAN", "program": "our DFT code", "energy_above_hull_meV_per_atom": 3, "magnetic_order": "none"}, "notes_on_the_results": {"notes": ["VASP then ran HSE06 on six of the defect's structures and on the perfect cell, with the atoms held. Those are the states that were stable in r²SCAN or might become so, and the hybrid hasn't tested any other charge. The valence-band top is the perfect cell's highest level, moved by r²SCAN's step from its k-point to the true top, and the gap of 2.0 eV is HSE06's by our DFT code. These values leave out spin–orbit coupling, which narrows the ground state's gap by 0.09 eV.", "As the Fermi level rises through the gap, the defect's charge goes from 0 to −1. (0/−1) lies 0.30 eV above the valence-band top and 1.71 eV below the conduction-band bottom. No positive state was found to be stable in the gap (though the crossing (+3/0) lies only 0.06 eV inside the valence band).", "Counting from the valence-band top, the study from r²SCAN's energies, in the same gap, has (0/−1) at 0.42 eV.", "At a charge of −1, its 2 nearest S (at first 2.32 Å away) move by under 0.05 Å on average. At a charge of 0, with one unpaired electron and 63% of the atoms' spin on one S and one Au, its 2 nearest S (at first 2.32 Å away) move by up to 0.2 Å outwards and 0.1 Å inwards.", "The remaining notes are on the crystal's structure and ground state.", "Learned potentials relaxed some other structures of this formula and put them higher, and DFT didn't calculate them, so one may still be lower."], "on_the_method": {"known_error": "This sort of defect wasn't checked systematically, but donors' levels deeper than 0.1 eV were 0.3 eV from measured ones on average, and anion vacancies' 0.5 eV."}}, "run_times": {"this_property": ["Our DFT code, r²SCAN single point (14 atoms, 54 k-points): 14 s on 4 vCPUs (Intel Xeon).", "Our DFT code, HSE06 single point with band energies (14 atoms, 54 k-points, bands at 4 k-points): 2.9 min on 16 vCPUs (Intel Xeon).", "Our DFT code, r²SCAN single point with band energies (14 atoms, 4×4×4 k-mesh, bands at 4 k-points): 12 s on 4 vCPUs (Intel Xeon).", "Our DFT code, r²SCAN DFPT Γ-point phonons, permittivity and Born charges with their ground state (14 atoms, 54 k-points, further k-points of its own for the field's response): 61 s on 16 vCPUs (AMD EPYC).", "pydefect, finite-size charge corrections, 33 runs: 2 to 3 s each on 4 vCPUs (AMD EPYC), summing to 87 s.", "Its runs, timed or not, include those on the perfect crystal, and the semilocal search for the defect's structures."]}}